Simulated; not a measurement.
{"material": "amorphous C₅₉H₄₁ at 1.643 g/cm³", "nominal_atomic_percent": {"C": 59.0, "H": 41.0}, "how_its_cells_were_made": "Learned potentials (NEPs) cooled 6 melts of about 141 atoms (starting temperature 3800 to 4000 K) at 8.8 to 530 K/ps, at the stated density. Of several coolings of each, the amorphous one of lowest energy was annealed by the learned potential PET-MAD. The amorphous ones were 5 from NEP89. VASP, in r²SCAN+rVV10 without spin, then relaxed each glass's atoms at 0 K. Springs hindered gas molecules from forming while it was hot. The density is an input. So fast a quench leaves far more dangling bonds than a real film has, and the composition may really crystallise or unmix.", "remarks": ["Some of these results are doubtful; see the notes after them."], "cell": "Number 2 of 5. One cell's values scatter about the glass's.", "atoms_in_the_cell": {"C": 83, "H": 58}, "structure": {"method": "A learned potential's quench, last relaxed in r²SCAN+rVV10 by our DFT code.", "cubic_cell_side_angstrom": 10.217, "positions_angstrom": {"C": [[6.7, 3.57, 6.04], [7.3, 2.55, 1.6], [9.56, 4.54, 8.4], [8.47, 3.8, 7.78], [2.94, 2.62, 4.04], [3.68, 4.42, 7.06], [1.51, 5.84, 9.57], [5.86, 9.4, 7.29], [0.86, 9.27, 1.34], [6.02, 4.42, 5.24], [3.39, 5.92, 2.75], [10.08, 7.33, 3.38], [3.12, 0.77, 8.11], [9.94, 6.28, 4.33], [5.98, 7.27, 1.96], [8.6, 0.12, 8.57], [0.26, 8.6, 3.74], [8.81, 2.37, 7.84], [5.03, 8.41, 10.16], [3.06, 4.95, 8.17], [3.71, 7.44, 4.65], [0.16, 9.01, 5.14], [6.74, 6.72, 4.34], [5.49, 3.34, 3.11], [7.64, 0.09, 1.78], [9.68, 4.99, 4.0], [3.88, 9.59, 5.84], [5.29, 8.3, 1.33], [0.61, 4.2, 7.95], [8.64, 1.53, 3.47], [2.76, 6.45, 9.89], [4.73, 9.18, 2.29], [10.08, 8.1, 6.09], [4.39, 9.03, 7.18], [9.96, 2.05, 7.08], [1.7, 4.91, 8.49], [1.79, 3.06, 6.05], [3.43, 1.91, 2.93], [9.52, 9.95, 7.61], [4.61, 2.5, 2.22], [2.88, 0.67, 2.7], [5.06, 3.82, 4.3], [6.85, 3.66, 2.53], [9.85, 8.49, 7.49], [7.36, 5.78, 6.63], [5.69, 7.37, 9.39], [0.28, 6.09, 10.06], [1.75, 10.13, 0.48], [1.47, 1.07, 10.1], [0.36, 1.95, 0.32], [1.68, 0.26, 3.38], [0.92, 9.47, 2.83], [5.66, 7.25, 3.39], [2.6, 1.61, 9.27], [3.48, 9.49, 8.34], [8.16, 5.77, 10.06], [1.66, 2.31, 4.74], [3.96, 9.21, 9.75], [10.13, 0.67, 6.75], [8.13, 1.42, 8.6], [0.09, 6.64, 5.76], [5.1, 6.25, 8.95], [1.28, 0.87, 4.65], [7.03, 2.74, 0.3], [2.59, 6.99, 5.33], [6.89, 1.77, 9.38], [6.49, 2.1, 6.0], [9.36, 5.46, 9.49], [7.81, 1.33, 2.24], [7.55, 4.32, 6.95], [0.74, 3.12, 6.94], [3.16, 9.73, 0.56], [3.71, 5.93, 9.05], [1.54, 6.58, 5.77], [4.22, 3.4, 1.01], [3.73, 3.45, 4.78], [0.5, 0.17, 5.52], [3.62, 9.89, 1.88], [5.28, 8.82, 3.66], [6.28, 5.87, 5.54], [4.28, 8.69, 4.75], [3.08, 3.71, 6.04], [4.29, 6.66, 3.64]], "H": [[8.05, 9.46, 2.32], [0.77, 2.62, 1.09], [6.44, 8.7, 7.88], [6.78, 7.4, 9.35], [9.05, 7.88, 7.93], [10.01, 7.06, 2.34], [5.37, 6.33, 5.95], [7.23, 5.36, 9.71], [4.51, 2.94, 0.07], [6.11, 1.78, 5.03], [7.37, 1.51, 6.23], [8.15, 9.58, 9.21], [4.72, 4.66, 6.92], [6.33, 9.42, 6.3], [8.15, 6.45, 0.68], [5.71, 5.49, 8.46], [2.4, 0.81, 7.29], [6.68, 3.73, 0.05], [2.39, 2.61, 8.9], [9.59, 1.99, 3.19], [4.21, 0.4, 5.68], [7.07, 10.07, 0.9], [6.79, 4.58, 1.95], [9.56, 4.23, 4.76], [3.16, 3.62, 0.98], [9.58, 4.7, 2.95], [4.77, 4.34, 1.04], [6.19, 2.24, 8.69], [9.88, 5.96, 6.5], [4.01, 1.29, 7.75], [2.58, 6.58, 2.44], [7.33, 7.57, 4.72], [10.03, 9.4, 1.04], [7.44, 6.13, 3.75], [7.13, 6.39, 7.5], [7.55, 3.87, 3.35], [2.9, 7.2, 0.42], [8.85, 0.58, 3.95], [2.89, 5.09, 3.27], [10.19, 2.6, 9.76], [0.87, 2.85, 4.17], [2.54, 8.92, 8.23], [6.49, 6.47, 1.47], [5.72, 1.83, 6.73], [6.41, 0.85, 9.71], [8.18, 2.19, 4.2], [2.79, 9.6, 5.86], [5.99, 0.16, 7.72], [9.76, 1.39, 0.77], [1.11, 8.23, 1.11], [4.3, 7.94, 7.12], [5.2, 1.67, 1.83], [3.89, 5.56, 1.87], [6.19, 9.38, 3.9], [3.44, 1.71, 9.96], [8.27, 6.19, 6.23], [0.52, 8.25, 8.1], [0.12, 6.79, 0.65]]}}, "density": {"method": "It's an input.", "g_per_cm3": 1.64}, "pressure": {"method": "The static pressure at that density, in r²SCAN+rVV10 by our DFT code.", "known_error": "It was within 1.5 GPa of VASP's in 19 films. It depends on the quench, and isn't a prediction of a deposited film's stress.", "gpa": 4.1}, "thermal_conductivity": {"method": "Calculated by the harmonic theory of Allen and Feldman, in r²SCAN+rVV10 without spin, by our plane-wave PAW DFT code. That relaxed the cell's atoms again at its volume, to 0.003 eV/Å, and found its force constants by perturbation theory, at 500 eV and the k-point (¼, ¼, ¼). They were interpolated to 4×4×4 wavevectors. The long-ranged forces of the Born charges are left out in this cell, where the filled and empty levels at that k-point, which may be a defect's, lie within 0.5 eV, and the levels there are smeared by 0.05 eV. A mode's diffusivity sums its couplings to the others by the heat flux, and we gave that sum's delta function a Gaussian's standard deviation of 2.5 meV, which is four spacings of the lower half of the modes. The modes have Bose–Einstein statistics, and the structure is frozen at every temperature. Anharmonicity, the long free paths of sound waves, any electrons' heat and a film's interfaces are left out.", "known_error": "It failed its check, and can read far too low. For 17 films of silicon nitride, silicon and carbon at room temperature, it gave a median 0.7 of the measured value, and 0.4 to 1.0 for eight in ten. It told them apart no better than one constant does. Hydrogenated silicon came out at a third of the measured value, and a bulk diamond-like carbon at under a tenth. Three carbon films read 0.8 to 1.5 at room temperature, and 0.4 to 0.9 at 100 K.", "at_300_k_w_per_m_k": 0.729, "along_x_y_and_z_at_300_k_w_per_m_k": [0.686, 0.621, 0.88], "by_temperature_w_per_m_k": {"100 K": 0.304, "150 K": 0.442, "200 K": 0.556, "250 K": 0.651, "300 K": 0.729, "400 K": 0.847, "500 K": 0.928, "600 K": 0.984}}, "notes_on_the_results": {"remarks": ["1 of the 6 melts ended with crystallites or stacked layers, and is left out.", "The cells together hold free molecules, which a real film might lose: 1 C2H6, 1 CH4."]}, "run_times": ["r²SCAN+rVV10 relaxation, perturbation theory and Allen–Feldman sums in our DFT code (141 atoms): 613 s on 16 vCPUs (AMD EPYC)."]}